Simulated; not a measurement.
{"property": "adsorption energy", "adsorbate": "HfCl4", "adsorbate_name": "hafnium tetrachloride", "adsorbate_formula": "Cl4Hf", "surface": "bare Cu(111)", "series": ["Adsorption of compounds of Hf on bare Cu(111), changing the ligands", "Adsorption of the compounds MCl4 on bare Cu(111), changing the central atom M", "Adsorption of HfCl4 on the close-packed faces of bare metals, changing the metal", "Adsorption of HfCl4 on bare Cu, changing the face", "Adsorption of HfCl4 on the metals, nitrides and oxides that meet in selective deposition, changing the surface"], "definition": "The energy of the slab with one adsorbate, less those of the relaxed clean slab and the free adsorbate, so that a negative one means binding. It has no zero-point, thermal or spin–orbit term.", "method": "Plane-wave PAW DFT, with a dipole correction and Gaussian smearing of 0.2 eV, extrapolated to none. r²SCAN+rVV10 relaxed the slabs at a cutoff of 570 eV with a shifted 2×2 mesh, and their energies are single points with a shifted 4×4 mesh. rev-vdW-DF2 and vdW-DF2 each relaxed the lowest structure and its references again, with no search of its own (so a looser form may be lower in it) and with the slab scaled to its own lattice, at 510 eV (570 for vdW-DF2). The free adsorbate is in a box, at Γ with 0.01 eV of smearing. The DFT code's cutoffs are the middle of a smooth edge, and its single points have its search for lower electronic states. The slab's runs have no spin.", "slab": "The slab was cut from the bulk crystal, with 4 atomic layers. The lowest 2 are held at the bulk's places. Its cell has 64 Cu, and one adsorbate on one side, which is 1.14 per nm².", "search": "The learned potential PET-MAD with D3 and another learned potential proposed poses from 208 starts and 72 further moves. DFT took a few steps in 10 trials, and went on to relax 4. The search was for the whole molecule, and didn't look for its reactions, whose products may lie much lower. Starts were put in contact, so a barrier may lie between the gas and a structure here.", "known_errors": "Against 16 measured energies of NH₃ and small organic molecules on Cu, Ag, Au and Pt, r²SCAN+rVV10 failed our check. It missed them by 0.22 eV on average (31% of their mean), always binding too strongly, and changes between like cases by 0.22 eV (42%). The other methods' errors in the energies were 11% in rev-vdW-DF2, 34% in vdW-DF2 and 55% in RPBE (4 cases). None of those adsorbates had Cl or Hf. Against the RPA on its own structures, on Cu, Ru, Mo and TiN, r²SCAN+rVV10 bound molecules more strongly by 0.42 eV on average (44%, in 38 cases), and atoms and radicals by 0.45 eV (12%, in 17). rev-vdW-DF2 did so by 21% and 13%. In 70 random cases, two searches that were at least as thorough as this one differed by over 0.05 eV in five (by up to 1.2 eV, or about 50%), and in a sixth only one of them found a minimum with the molecule whole. So a lower structure is missed in a few per cent or more. In 25 cases, 1.3 to 2 times the area moved the energy by 0.02 eV on average (1%), and 0.19 at most. On ten metallic faces two more held layers moved CO's and O's energies by 0.06 eV on average (2%), and by 0.13 at most.", "adsorption_energy_eV": {"r²SCAN+rVV10": -1.23, "rev-vdW-DF2": -0.79, "vdW-DF2": -0.16}, "agreement": "The 3 functionals agree on the sign. They span 1.07 eV, or 87% of r²SCAN+rVV10's value.", "in_r²SCAN+rVV10": {"geometry": {"about": "A bond here is a distance within 0.4 Å of the sum of two covalent radii, or 0.3 Å with H.", "binding": "Its Hf is bonded to 4 Cu of the surface; 3 of its Cl are each bonded to 1 Cu of the surface.", "bonds_to_the_surface": {"adsorbate Hf (which had bonds to 4 Cl) to surface Cu": {"ang": [2.5, 3.03, 3.19, 3.22], "bond_index_ICOBI": [0.54, 0.13, 0.1, 0.1]}, "adsorbate Cl (which had bonds to 1 Hf) to surface Cu": {"ang": [2.43, 2.44, 2.48], "bond_index_ICOBI": [0.12, 0.12, 0.11]}}, "height_of_its_lowest_Hf_over_the_outermost_Cu_ang": 2.3, "its_most_changed_bonds_free_and_adsorbed_ang": {"Hf–Cl": [[2.3, 2.477], [2.3, 2.472], [2.3, 2.444], [2.3, 2.334]]}, "largest_move_in_the_slab_but_for_H_ang": {"Cu": 0.15}, "shortest_distance_to_its_periodic_images_ang": 5.81}, "parts_of_the_energy_eV": {"straining_the_slab": 0.15, "straining_the_adsorbate": 2.48, "between_its_periodic_images_without_the_slab": 0.0, "joining_the_two_in_those_shapes": -3.86}, "rVV10's_term_within_the_whole_eV": -0.69, "bader_charges_e": {"net_on_the_adsorbate's_atoms": -0.3, "at_its_closest_bonds_before_and_after": {"adsorbate Cl (which had bonds to 1 Hf)": [-0.6, -0.62], "adsorbate Hf (which had bonds to 4 Cl)": [2.39, 2.2], "surface Cu": [-0.03, -0.41]}}, "dipole_of_the_free_adsorbate_debye": 0.01, "work_function_clean_and_covered_eV": [4.93, 5.23], "d_band_centre_of_the_clean_site_from_the_fermi_level_eV": {"Cu": -2.61}, "vibrations": {"about": "Harmonic and unscaled. The slab is fixed but for atoms bonded to the adsorbate (unless 6.5 or more times as heavy as their partner), so some modes are partly the slab's. The zero-point change is with all of it fixed. The adsorbed list has only modes with over 12% of their kinetic energy on the adsorbate, so it may lack the Cu–Hf stretching against the surface, in which mostly the slab's lighter atom moves. Modes against the surface are rough, and those under 100 cm⁻¹ aren't listed.", "free_per_cm": [398, 396, 396, 383, 103, 103, 103, 103, 103], "adsorbed_per_cm": [359, 296, 265, 258, 242, 179, 166, 152, 141, 136, 124, 120, 116], "change_of_zero_point_energy_on_adsorption_eV": 0.0}, "other_relaxed_structures": [{"binding": "Its Hf is bonded to 3 Cu of the surface; 2 of its Cl are each bonded to 1 Cu of the surface.", "closest_bonds": ["adsorbate Hf (which had bonds to 4 Cl) to surface Cu, 2.79 Å", "adsorbate Hf (which had bonds to 4 Cl) to surface Cu, 2.79 Å"], "energy_from_the_same_zero_eV": -1.19}], "structure": {"about": "In Å, from the slab's nearest atom, with z along the outward normal.", "cell_ang": [[10.07, 0.0, 0.0], [-5.035, 8.721, 0.0], [0.0, 0.0, 27.0]], "adsorbate": ["Hf -1.50 -1.74 2.21", "Cl -2.77 0.34 2.44", "Cl 0.50 -0.30 2.36", "Cl -0.50 -3.39 3.52", "Cl -3.71 -2.86 2.35"], "nearest_atoms_of_the_slab": ["Cu 0.00 0.00 0.00", "Cu -3.80 -2.19 0.00", "Cu -2.56 0.03 -0.01", "Cu -1.26 -2.20 -0.24", "Cu -2.52 -4.37 -0.08", "Cu 1.24 -2.19 -0.09", "Cu -5.07 -4.37 -0.11", "Cu 2.52 0.02 -0.11", "Cu -3.81 2.22 -0.10", "Cu -5.08 0.02 -0.10", "Cu -1.28 2.21 -0.10", "Cu 1.24 2.20 -0.12", "Cu -6.33 -2.18 -0.11", "Cu -0.03 -4.34 -0.06"]}}, "as_the_other_functionals_relaxed_it": {"rev-vdW-DF2": {"lattice_longer_by_percent": 1.3, "bond_from_its_Hf_to_Cu_ang": 2.54}, "vdW-DF2": {"lattice_longer_by_percent": 5.4, "binding": "Its Hf is bonded to 2 Cu of the surface; 2 of its Cl are each bonded to 1 Cu of the surface.", "bond_from_its_Hf_to_Cu_ang": 2.98}}, "orbital_levels_from_the_vacuum_eV": {"about": "An empty level within 1.2 eV of the vacuum is left out.", "r²SCAN+rVV10": {"free_adsorbate": {"highest_filled": -8.66, "lowest_empty": -2.77}}}, "runs_below": "They are those on the slab with its adsorbate, and any that ran out of memory. The references' had like inputs, and are left out with their warnings. The first steps were stopped after six on purpose, which the DFT code can call a failure.", "run_times": ["relaxations with a learned potential, and not DFT, 2 runs (69 atoms): 1 to 21 s each on one shared H100.", "anneals by molecular dynamics, and relaxations with a learned potential, and not DFT (69 atoms): 38 s on one shared H100.", "search for poses with the learned potential PET-MAD-S 1.6.0 and D3 (69 atoms): 821 s on 16 vCPUs (AMD EPYC).", "r²SCAN+rVV10 first steps from several poses in the DFT code, 3 runs (69 atoms): 222 to 474 s each on 8 vCPUs (AMD EPYC).", "r²SCAN+rVV10 relaxation, 4 runs (69 atoms): 54 to 217 s each on 8 vCPUs (AMD EPYC).", "r²SCAN+rVV10 forces at displaced structures, for vibrations, in the DFT code (69 atoms): 2,894 s on 8 vCPUs (AMD EPYC).", "r²SCAN+rVV10 single point, 2 runs (69 atoms): 210 to 397 s each on 16 vCPUs (AMD EPYC).", "rev-vdW-DF2 relaxation (69 atoms): 95 s on 8 vCPUs (AMD EPYC).", "rev-vdW-DF2 single point (69 atoms): 68 s on 16 vCPUs (AMD EPYC).", "vdW-DF2 relaxation (69 atoms): 429 s on 8 vCPUs (AMD EPYC).", "vdW-DF2 single point (69 atoms): 59 s on 16 vCPUs (AMD EPYC)."]}